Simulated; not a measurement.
{"material": "amorphous CaMgO₂ on monolayer MoS₂", "family": "amorphous insulators on monolayer channels", "design": {"channel": "MoS2", "host": "Ca", "guest": "Mg", "share": 0.5, "nitrogen": 0}, "what": "one cell of amorphous CaMgO₂", "formula": "Ca30Mg30O60", "method": "Quenched from the melt with the learned potential PET-MAD, which also gave the vibrations, and relaxed with its cell in r²SCAN (our DFT code). The gap with vibrations is from one snapshot, so its difference from the gap at rest is noisy. A gap is at Γ. It passes over one filled level for every 20 anions, and up to as many empty ones that are spread over fewer than ten atoms. The optical permittivity is from r²SCAN in VASP.", "check_against_measurements": {"summary": "This method failed its check, against 20 barriers for holes by photoemission on MoS₂ and WS₂ of one or more layers. A change of insulator was 1.31 eV off (root mean square), where 0.5 was allowed and predicting no change gives 1.28. The values were 1.0 eV off, and the worst, one each of TiO₂ and ZnO, 2.5 eV. Three changes of channel on silica were 0.95 eV off, against 0.57. Six conduction edges by internal photoemission were from 0.4 eV too low to 1.4 eV too high. These figures are from before hydrogen was tethered to the anions in the melt. The channel's gap, which the barrier for electrons subtracts, is unchecked, as are the density, the permittivity and the bonds.", "properties": {}}, "caveats": ["By our own rule, a cell is partly crystallised if its cations' strongest Bragg peak is over half a perfect crystal's. Glassy ones have 0.15 to 0.4 of it, and some lie between.", "The hybrid's gaps of these glasses can miss those of real films by about 2 eV either way. Silica's is 9.9 eV against a measured 8.9 (Afanas'ev and Stesmans, 2000)."], "quench_ps": 13.8, "partly_crystallised": false, "density_g_cm3": 2.877, "optical_permittivity_zz": 3.105, "gap_ev": {"r2scan": 3.099, "hse06": 4.039, "dielectric_dependent_pbe0": 5.401, "dielectric_dependent_pbe0_with_vibrations": 5.407}, "cations": {"Ca": {"anions_around": 5.6, "median_bond_angstrom": 2.374}, "Mg": {"anions_around": 4.167, "median_bond_angstrom": 1.99}}, "largest_force_left_ev_angstrom": 0.032, "structure_from_learned_potential": {"lattice_angstrom": [[11.902, 0.0, 0.0], [0.0, 11.902, 0.0], [0.0, 0.0, 11.902]], "sites_fractional": [["O", 0.432, 0.4017, 0.8388], ["O", 0.6185, 0.2184, 0.7882], ["Mg", 0.1147, 0.6153, 0.7804], ["O", 0.1275, 0.9855, 0.2675], ["O", 0.6034, 0.9704, 0.7668], ["Ca", 0.9765, 0.78, 0.6615], ["Ca", 0.1534, 0.5761, 0.5472], ["O", 0.7248, 0.8121, 0.1933], ["Mg", 0.795, 0.768, 0.4749], ["Mg", 0.7313, 0.9237, 0.3118], ["O", 0.4218, 0.9973, 0.2986], ["O", 0.2935, 0.8268, 0.1532], ["Ca", 0.4195, 0.2892, 0.0049], ["O", 0.5125, 0.9083, 0.0074], ["Ca", 0.8827, 0.0155, 0.5519], ["Mg", 0.2597, 0.9822, 0.3761], ["Ca", 0.4208, 0.1707, 0.4614], ["O", 0.5455, 0.4598, 0.6047], ["Mg", 0.8689, 0.7509, 0.1452], ["Ca", 0.3602, 0.7256, 0.0088], ["Ca", 0.5739, 0.52, 0.8249], ["Mg", 0.1193, 0.1204, 0.5139], ["Ca", 0.3492, 0.696, 0.7316], ["Ca", 0.8953, 0.5249, 0.8526], ["Ca", 0.1378, 0.8639, 0.8429], ["O", 0.849, 0.3715, 0.9965], ["O", 0.9657, 0.1708, 0.4354], ["O", 0.3637, 0.3513, 0.5043], ["Ca", 0.794, 0.9581, 0.8045], ["O", 0.8762, 0.8798, 0.0227], ["Mg", 0.0302, 0.1303, 0.7538], ["O", 0.1811, 0.3376, 0.2817], ["O", 0.3665, 0.1177, 0.1007], ["Mg", 0.9773, 0.0592, 0.3014], ["O", 0.084, 0.3848, 0.5099], ["Ca", 0.1017, 0.366, 0.7129], ["Mg", 0.3932, 0.954, 0.1274], ["O", 0.3012, 0.9327, 0.7295], ["O", 0.5563, 0.2621, 0.3624], ["O", 0.8232, 0.5922, 0.2567], ["Ca", 0.772, 0.2258, 0.1001], ["Ca", 0.0775, 0.6335, 0.0255], ["Mg", 0.1995, 0.4362, 0.1584], ["Ca", 0.524, 0.1371, 0.2165], ["O", 0.4552, 0.1252, 0.6341], ["Mg", 0.4694, 0.2656, 0.7543], ["O", 0.5361, 0.7517, 0.6747], ["O", 0.8828, 0.9344, 0.3743], ["O", 0.2668, 0.5778, 0.1091], ["O", 0.9801, 0.1691, 0.1718], ["Ca", 0.9901, 0.3186, 0.2882], ["O", 0.7265, 0.7771, 0.8431], ["Mg", 0.6202, 0.1118, 0.6676], ["Ca", 0.5487, 0.6428, 0.5178], ["Mg", 0.8938, 0.5617, 0.556], ["O", 0.808, 0.8533, 0.6164], ["O", 0.9971, 0.7219, 0.8424], ["O", 0.3631, 0.6106, 0.5556], ["Mg", 0.4797, 0.8615, 0.3677], ["O", 0.188, 0.6705, 0.3697], ["Ca", 0.2739, 0.4855, 0.9085], ["Ca", 0.6272, 0.6745, 0.2617], ["O", 0.4364, 0.7083, 0.3222], ["Mg", 0.7003, 0.7512, 0.6837], ["O", 0.6024, 0.4971, 0.3492], ["O", 0.7838, 0.3461, 0.2579], ["O", 0.0554, 0.1793, 0.9045], ["O", 0.7382, 0.6281, 0.5702], ["O", 0.0281, 0.4694, 0.1596], ["O", 0.141, 0.964, 0.0001], ["Mg", 0.2891, 0.6833, 0.2348], ["O", 0.5785, 0.2841, 0.1083], ["O", 0.2354, 0.3259, 0.0385], ["O", 0.1173, 0.957, 0.5003], ["Ca", 0.7385, 0.1916, 0.3868], ["Ca", 0.0367, 0.3319, 0.0054], ["Mg", 0.7679, 0.4773, 0.3587], ["O", 0.7231, 0.109, 0.5473], ["Ca", 0.7046, 0.9425, 0.0676], ["O", 0.9498, 0.6896, 0.4677], ["O", 0.8756, 0.6273, 0.0242], ["O", 0.9782, 0.9745, 0.7415], ["O", 0.9985, 0.5534, 0.6753], ["Mg", 0.6138, 0.3666, 0.2425], ["Ca", 0.0173, 0.6026, 0.2988], ["Ca", 0.9659, 0.0469, 0.0091], ["O", 0.767, 0.0941, 0.9538], ["Mg", 0.8631, 0.7545, 0.9248], ["Ca", 0.4728, 0.9225, 0.6376], ["Ca", 0.2284, 0.1277, 0.9579], ["Ca", 0.79, 0.2759, 0.8302], ["O", 0.2243, 0.6892, 0.8894], ["O", 0.7433, 0.4571, 0.7719], ["O", 0.7011, 0.0684, 0.2336], ["Mg", 0.5649, 0.8122, 0.8615], ["Ca", 0.2085, 0.1667, 0.2129], ["Mg", 0.3098, 0.0986, 0.7163], ["O", 0.0803, 0.481, 0.8918], ["Ca", 0.5474, 0.0789, 0.9051], ["O", 0.478, 0.6701, 0.8825], ["O", 0.3496, 0.8742, 0.4838], ["Mg", 0.8614, 0.492, 0.1178], ["Mg", 0.5126, 0.3987, 0.4511], ["O", 0.9357, 0.2546, 0.6973], ["Ca", 0.0478, 0.8322, 0.3756], ["Mg", 0.7074, 0.4615, 0.6168], ["O", 0.8244, 0.4177, 0.5011], ["O", 0.1643, 0.7414, 0.6555], ["Mg", 0.9385, 0.3029, 0.5428], ["Mg", 0.2206, 0.8822, 0.5971], ["O", 0.1679, 0.1665, 0.6655], ["O", 0.378, 0.1658, 0.8521], ["Mg", 0.3749, 0.4634, 0.6273], ["Mg", 0.3246, 0.7145, 0.4447], ["Mg", 0.1393, 0.8809, 0.1396], ["O", 0.2394, 0.5046, 0.7153], ["O", 0.2435, 0.1495, 0.4095], ["Mg", 0.2188, 0.3227, 0.4356], ["O", 0.0342, 0.7538, 0.1859], ["O", 0.6387, 0.814, 0.4098]]}, "structure_after_r2scan": {"lattice_angstrom": [[11.766, -0.053, 0.257], [-0.053, 11.696, -0.11], [0.257, -0.11, 12.135]], "sites_fractional": [["O", 0.4422, 0.4029, 0.8591], ["O", 0.6273, 0.2216, 0.7783], ["Mg", 0.1146, 0.6111, 0.7808], ["O", 0.1257, 0.985, 0.2778], ["O", 0.6039, 0.9737, 0.758], ["Ca", 0.9827, 0.7965, 0.67], ["Ca", 0.1503, 0.5736, 0.5489], ["O", 0.7113, 0.8185, 0.1997], ["Mg", 0.8028, 0.7729, 0.4744], ["Mg", 0.7227, 0.9301, 0.32], ["O", 0.4332, 0.9934, 0.2869], ["O", 0.2922, 0.8335, 0.1554], ["Ca", 0.4214, 0.2942, 0.0142], ["O", 0.5151, 0.9154, 0.0013], ["Ca", 0.8723, 0.0262, 0.5396], ["Mg", 0.2751, 0.9818, 0.3543], ["Ca", 0.4227, 0.1704, 0.4663], ["O", 0.5422, 0.4506, 0.6065], ["Mg", 0.8641, 0.7542, 0.1568], ["Ca", 0.3586, 0.7275, 0.0088], ["Ca", 0.579, 0.5252, 0.8307], ["Mg", 0.124, 0.1143, 0.5189], ["Ca", 0.3509, 0.7015, 0.7315], ["Ca", 0.8938, 0.5278, 0.8593], ["Ca", 0.1431, 0.86, 0.8508], ["O", 0.8469, 0.3728, 0.9948], ["O", 0.9458, 0.1719, 0.4157], ["O", 0.3597, 0.3542, 0.4953], ["Ca", 0.7917, 0.9647, 0.7984], ["O", 0.8782, 0.8813, 0.0396], ["Mg", 0.0353, 0.1121, 0.7482], ["O", 0.1762, 0.3412, 0.2823], ["O", 0.365, 0.1236, 0.1047], ["Mg", 0.967, 0.0533, 0.2902], ["O", 0.0886, 0.364, 0.523], ["Ca", 0.1079, 0.3569, 0.7151], ["Mg", 0.3967, 0.9586, 0.1206], ["O", 0.3118, 0.9239, 0.7231], ["O", 0.5565, 0.266, 0.3594], ["O", 0.8227, 0.6047, 0.264], ["Ca", 0.7718, 0.2273, 0.0971], ["Ca", 0.0727, 0.6343, 0.0258], ["Mg", 0.1955, 0.4378, 0.158], ["Ca", 0.5254, 0.1431, 0.2161], ["O", 0.4571, 0.1339, 0.635], ["Mg", 0.4749, 0.2722, 0.7599], ["O", 0.5405, 0.7524, 0.6773], ["O", 0.8776, 0.9213, 0.3728], ["O", 0.2661, 0.5798, 0.1078], ["O", 0.9872, 0.1657, 0.1623], ["Ca", 0.9832, 0.3164, 0.2815], ["O", 0.7302, 0.7826, 0.844], ["Mg", 0.6212, 0.115, 0.6579], ["Ca", 0.5555, 0.6447, 0.521], ["Mg", 0.8949, 0.5599, 0.5665], ["O", 0.8138, 0.86, 0.6184], ["O", 0.9955, 0.7153, 0.8464], ["O", 0.3661, 0.615, 0.5523], ["Mg", 0.4815, 0.8596, 0.3599], ["O", 0.1869, 0.6713, 0.3701], ["Ca", 0.2749, 0.4862, 0.9078], ["Ca", 0.624, 0.6725, 0.2634], ["O", 0.434, 0.7075, 0.3122], ["Mg", 0.7061, 0.752, 0.6859], ["O", 0.6044, 0.503, 0.3574], ["O", 0.787, 0.36, 0.2511], ["O", 0.0562, 0.1911, 0.8865], ["O", 0.7394, 0.6256, 0.574], ["O", 0.0246, 0.4702, 0.158], ["O", 0.1456, 0.9688, 0.0058], ["Mg", 0.2869, 0.6873, 0.2326], ["O", 0.581, 0.2937, 0.112], ["O", 0.2311, 0.3257, 0.0393], ["O", 0.0833, 0.9517, 0.5355], ["Ca", 0.7374, 0.1991, 0.3822], ["Ca", 0.0346, 0.3338, 0.0042], ["Mg", 0.7705, 0.4868, 0.3655], ["O", 0.6934, 0.086, 0.5168], ["Ca", 0.7025, 0.9438, 0.0724], ["O", 0.9554, 0.6835, 0.474], ["O", 0.8677, 0.6297, 0.0313], ["O", 0.9854, 0.9599, 0.79], ["O", 0.0014, 0.5384, 0.6781], ["Mg", 0.6168, 0.3745, 0.2451], ["Ca", 0.0171, 0.6061, 0.2979], ["Ca", 0.9671, 0.0424, 0.9904], ["O", 0.7603, 0.0953, 0.9508], ["Mg", 0.8625, 0.761, 0.9328], ["Ca", 0.4877, 0.9207, 0.6226], ["Ca", 0.2269, 0.1379, 0.9595], ["Ca", 0.7953, 0.2721, 0.8282], ["O", 0.2254, 0.6876, 0.8907], ["O", 0.75, 0.4549, 0.7677], ["O", 0.7075, 0.0759, 0.2326], ["Mg", 0.5636, 0.8195, 0.8565], ["Ca", 0.2005, 0.1669, 0.2102], ["Mg", 0.3186, 0.0934, 0.7217], ["O", 0.0792, 0.4794, 0.8927], ["Ca", 0.554, 0.0838, 0.9005], ["O", 0.4784, 0.6749, 0.8813], ["O", 0.342, 0.8795, 0.4732], ["Mg", 0.8569, 0.492, 0.1237], ["Mg", 0.5122, 0.4003, 0.4508], ["O", 0.9178, 0.1951, 0.669], ["Ca", 0.0516, 0.8338, 0.3866], ["Mg", 0.7049, 0.4543, 0.619], ["O", 0.825, 0.4118, 0.4996], ["O", 0.166, 0.7382, 0.6585], ["Mg", 0.9373, 0.293, 0.5386], ["Mg", 0.2197, 0.8845, 0.5972], ["O", 0.1775, 0.1559, 0.666], ["O", 0.382, 0.166, 0.8556], ["Mg", 0.3721, 0.4648, 0.6168], ["Mg", 0.3255, 0.7116, 0.4398], ["Mg", 0.1357, 0.8852, 0.1433], ["O", 0.2442, 0.4976, 0.717], ["O", 0.2456, 0.1433, 0.4071], ["Mg", 0.2186, 0.3181, 0.4293], ["O", 0.0344, 0.7546, 0.1886], ["O", 0.6315, 0.8129, 0.4198]]}, "run_times": ["r²SCAN and HSE06 on the channel in our DFT code, 2 runs (3 to 12 atoms): 8 to 30 s each on 16 vCPUs (AMD EPYC, Intel Xeon).", "melt, quench and vibrations of the glass with PET-MAD, 6 runs (120 atoms): 2,224 to 3,639 s each on 4 vCPUs (AMD EPYC).", "r²SCAN relaxation of the glass in our DFT code, 6 runs (120 atoms): 100 to 439 s each on 16 vCPUs (AMD EPYC, Intel Xeon).", "levels of the glass in our DFT code, once with HSE06 and twice with dielectric-dependent PBE0, 6 runs (120 atoms): 294 to 620 s each on 16 vCPUs (AMD EPYC).", "melt and quench of the film with PET-MAD, 16 runs (144 atoms): 1,894 to 3,994 s each on 4 vCPUs (AMD EPYC).", "relaxation of the sheet on the film with PET-MAD and D3, 16 runs (180 atoms): 524 to 746 s each on 4 vCPUs (AMD EPYC).", "r²SCAN+rVV10 relaxation of the stack in our DFT code, 16 runs (180 atoms): 77 to 166 s each on 16 vCPUs (AMD EPYC)."]}